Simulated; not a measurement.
{"formula": "SrTaF7", "space_group": "P2_1/m", "property": "point defect", "of": {"defect": "F vacancy", "site": ["F", "2e", 0.649, 0.25, 0.0514]}, "method": {"name": "r²SCAN supercell at one k-point, searched from several starting structures in PBEsol, corrected for its size, and set against HSE06's band edges", "program": "VASP 6.6.1, with our DFT code for the band edges and the permittivity, and pydefect 0.10.1 for the correction", "known_error": "Seven anion vacancies' levels were 0.6 eV from measured ones on average; formation energies were 0.5 eV off for Schottky and Frenkel pairs, nearly all in halides, and a like calculation of neutral oxygen vacancies was 0.8 eV off."}, "notes": ["Charges from +1 to −1 were calculated, in a supercell of 72 atoms whose images lie 9.9 Å apart. There, at one mean-value k-point, away from Γ, VASP relaxed eight defect structures with PBEsol, and then, with r²SCAN, the best at each charge that the defect held. A relaxation stops, often at its first step in the second functional, once it is predicted to gain under 4 meV more in the first or 8 meV in the second, and that gain is counted. One that runs out of steps may have up to 50 meV left. The size correction (after Kumagai and Oba) uses a static permittivity of 7.7 to 8.6 by axis. Of three sites it is on the one that is lowest at a charge of +1, by 0.12 and 0.37 eV in PBEsol. Its other charges were started only there, and on another site its levels may differ. Of the five sites that F has, only three were calculated.", "The remaining notes are on the crystal's structure and ground state.", "The gap of a halide in r²SCAN is typically 25 to 35% too narrow, by our tests."], "caution": "Some of these results are doubtful; see the notes after them.", "structure": {"cell": {"a": 4.875, "b": 7.218, "c": 6.718, "beta": 94.29}, "sites": [["Sr", "2e", 0.031, 0.25, 0.3169], ["Ta", "2e", 0.4644, 0.25, 0.7817], ["F", "2e", 0.1671, 0.25, 0.9542], ["F", "2e", 0.5837, 0.25, 0.5053], ["F", "2e", 0.649, 0.25, 0.0514], ["F", "4f", 0.1923, 0.0758, 0.6412], ["F", "4f", 0.3239, 0.5264, 0.2155]], "relaxed_in": "r²SCAN", "starting_structure": "a calculated one from the Materials Project"}, "values": {"host_band_gap_eV": 7.85, "stable_charges": [1, 0], "further_charges_may_be_stable": true, "transition_levels": [{"charges": "+1/0", "above_valence_band_eV": 6.43, "below_conduction_band_eV": 1.42}], "formation_energy_with_fermi_level_at_valence_band_top_eV": {"+1": -5.19, "0": 1.24}, "formation_energy_with_fermi_level_in_mid_gap_eV": -1.26, "growth_for_these_energies": {"favours_the_defect": "most", "chemical_potentials_from_elements_at_0_K_eV": {"F": -4.35}, "in_equilibrium_with": ["elemental Ta", "solid SrF₂ from the Materials Project"]}, "opposite_growth": {"chemical_potentials_from_elements_at_0_K_eV": {"F": -1.09}, "in_equilibrium_with": ["F₂ gas at 1000 K and 1 bar"], "adds_to_formation_energy_eV": 3.26}, "unpaired_electrons": {"+1": 0, "0": 1}, "capture_of_a_carrier": {"charge_before": 0, "captures": "hole", "zero_phonon_line_eV": 6.43, "relaxation_energy_eV": 1.68, "mean_phonon_energy_meV": 61, "huang_rhys_factor": 27.5, "classical_barrier_to_nonradiative_capture_eV": 3.36, "emission_peak_if_radiative_eV": 4.75, "emission_width_at_300_K_eV": 0.83}}, "ground_state": {"method": "r²SCAN", "program": "our DFT code", "energy_above_hull_meV_per_atom": 0, "magnetic_order": "none"}, "notes_on_the_results": {"notes": ["Aligned by the mean electrostatic potential, HSE06's valence-band top lies 1.09 eV below r²SCAN's, and its conduction-band bottom 0.49 eV above r²SCAN's, whose gap is 6.26 eV with the supercell's settings. These values leave out spin–orbit coupling, which narrows the ground state's gap by 0.04 eV. Unless it is said below, a deep level stays put while those edges move, so its depth changes by that edge's shift.", "At a charge of +1, its nearest Ta (at first 1.96 Å away) moves about 0.2 Å outwards, and its nearest F (at first 2.39 Å away) moves about 0.45 Å inwards. At a charge of 0, with one unpaired electron and 87% of the atoms' spin on one Ta, its nearest Ta (at first 1.96 Å away) moves about 0.15 Å outwards, and its nearest F (at first 2.39 Å away) moves about 0.35 Å inwards.", "At a charge of 0 the defect can capture a hole from the valence-band top, which frees 6.43 eV. The atoms then move, by 3.5 amu^½ Å in mass-weighted distance, and give 1.68 eV to phonons, so the emission peaks at 4.75 eV. Of that relaxation, 0.55 eV is the correction for the cell's size, mostly for the ions' polarisation beyond it. The motion and its forces are only those within the cell. By the forces that set off that motion, the phonons' mean energy is 61 meV, and so the Huang–Rhys factor is 28. That makes the band 0.75 eV wide at half its height in the cold, and 0.83 eV at 300 K. The two states' parabolas cross 3.4 eV up, which is the classical barrier to capture without light. Any error in HSE06's gap passes into these energies. Stiff modes rule the phonons' mean energy, so the Huang–Rhys factor is a lower bound. The hole is taken from its band's edge, though by this method it first traps itself in this crystal, by 1.61 eV, which would lower the zero-phonon line by as much. In our tests in GaN, this method's emission peaks were 0.15 to 0.9 eV too low.", "A separate search, for the crystal's doping limits, found this defect lower, with a formation energy at the valence-band top of 8.93 eV at a charge of −1, though perhaps on another site. So a stable charge or a level may be missing or wrong here.", "With the Fermi level at the valence-band top, the formation energy is 10.13 eV at a charge of −1. By these runs that charge is never stable, and in a larger cell the defect may not keep it.", "F₂ is taken as no richer than at 1000 K and 1 bar, and all else is at 0 K. With the Fermi level less than 5.19 eV above the valence-band top its energy is below zero, so it would form until it had pushed the Fermi level back.", "HSE06 often makes so wide a gap too narrow, by a few tenths of an eV or, in the widest, by over 2 eV, so levels may lie further from one edge or both than is given, and one just inside the true gap may be missed. The edges' error also passes into the formation energies of charged states, and of those with a shallow or localised carrier."]}, "run_times": {"this_property": ["Our DFT code, r²SCAN single point (18 atoms, 40 k-points): 8 s on 4 vCPUs (AMD EPYC).", "Our DFT code, HSE06 single point with band energies (18 atoms, 24 k-points, bands at 2 k-points): 48 s on 16 vCPUs (AMD EPYC).", "Our DFT code, r²SCAN single point with band energies (18 atoms, 72 k-points, bands at 4 k-points): 11 s on 4 vCPUs (AMD EPYC).", "Our DFT code, r²SCAN DFPT Γ-point phonons, permittivity and Born charges with their ground state (18 atoms, 40 k-points, further k-points of its own for the field's response): 30 s on 16 vCPUs (AMD EPYC).", "pydefect, finite-size charge corrections, 10 runs: 2 to 3 s each on 4 vCPUs (AMD EPYC), summing to 25 s.", "Its runs, timed or not, include those on the perfect crystal, and any on an element, but not those behind its hull of competing phases."]}}